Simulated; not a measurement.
{"property": "XPS core-level shifts at a defect", "host": "Hf₀.₅Zr₀.₅O₂ in hafnia's polar orthorhombic form, with Hf and Zr in alternate (001) planes", "formula": "HfZrO4", "space_group": "Pc", "defect": "C on a site of O next to Ta on a site of Hf", "symbol": "C_O–Ta_Hf(+3)", "charge": 3, "series": ["Core-level shifts of Ta in Hf₀.₅Zr₀.₅O₂ in hafnia's polar orthorhombic form, with Hf and Zr in alternate (001) planes", "Core-level shifts of C in Hf₀.₅Zr₀.₅O₂ in hafnia's polar orthorhombic form, with Hf and Zr in alternate (001) planes", "Core-level shifts of the host's atoms around a guest on a site of O next to Ta on a site of Hf in Hf₀.₅Zr₀.₅O₂ in hafnia's polar orthorhombic form, with Hf and Zr in alternate (001) planes"], "method": "Every value is calculated by DFT, and not measured, in the plane-wave PAW program VASP 6.6.1. The cell has 144 sites, on a lattice from r²SCAN in our DFT code, with one mean-value k-point, a cutoff of 410 eV and the PAW files C, Hf_sv_GW, O, Ta_pv and Zr_sv. The start is the lowest state of this charge in an earlier search of many sites, shapes and spins, in r²SCAN and HSE06. Its relaxation is in the meta-GGA r²SCAN, as a closed shell. That state's bonds, charges and core levels are used to choose at most three atoms, within 5.5 Å of the defect. On that structure, r²SCAN, the screened hybrid HSE06 and the GGA PBEsol give each one's binding energy as the difference of two total energies (ΔSCF), without and with a whole core hole. Its electron leaves the cell, the valence electrons relax, and the atoms and the other core electrons are held. The hole has no spin, and there is no spin–orbit coupling. Such an energy holds a constant of the PAW file, so only its shift is given, from a reference in the same supercell. Our own code aligns each cell with the perfect one by its far atoms' core levels, and takes out the potential of a charged defect's images, as Kumagai and Oba's point charges (Phys. Rev. B 89, 195205) in the crystal's calculated static permittivity. Bader charges are from critic2, with the smooth valence density summed in the whole density's basins, so they can differ from all-electron ones. The warm-ups start from neutral atoms' density, which in a charged cell draws a harmless warning from VASP's mixer (BRMIX).", "definitions": "A positive shift is to a higher binding energy. It's that between two peaks of one sample, with one Fermi level, in the limit of few defects. A defect that moves the Fermi level also moves all the peaks together, which isn't counted. A charged defect's own potential is counted, with no screening by free carriers or by a nearby defect of the other sign. The initial-state part is from the Kohn–Sham core level in the ground state, and the screening part is the rest, which is negative where the electrons screen the hole better than at the reference. The final state is the one that an SCF with a closed shell reached, and there are no satellites, widths or intensities. Few atoms lie beside a dilute defect, so a shift doesn't show that its peak could be seen. A small v is a vacancy.", "lab_check": "This method missed its lab check, whose mark was a mean miss of 25%. On 36 shifts of a host's atom with one or two known bonds changed, r²SCAN's mean miss was 0.63 eV, or 56% of the measured shifts' mean size (59% in HSE06 and 52% in PBEsol). Of the 34 that were measured at 0.3 eV or more, it gave 33 the right sign and 1 almost no shift, but it gave the smaller shift of Si–H in silicon the wrong sign. All are lines of O, C, Si, Ge or As, so no metal's line was checked, and none was measured at a lone defect in a bulk crystal. They are of the same bond at a surface, at an interface or in a film, where its strain, screening and charge differ. Our shift was too large in 13 of the 14 where our defect was charged (mostly O–H), and too small in 15 of the 22 where it was neutral. On 6 shifts between two forms of a guest, mostly in heavily doped or implanted samples, r²SCAN's mean miss was 2.55 eV (89%), with every sign right. Most of that miss is from two shifts in SiO₂ between forms of opposite charge, which it made about 2.5 times too large.", "known_error": "In our tests in r²SCAN, a cell about twice as large moved 35 shifts at 16 charged defects by a mean 0.02 eV (1.5% of their mean size) and at most 0.08, and 12 shifts at 6 neutral ones by a mean 0.04 eV (6%) and at most 0.15, at a deep defect in silicon. A cutoff of 600 eV with harder PAW files for the light elements moved 20 shifts by a mean 0.01 eV (0.7%). Like atoms' core levels in the perfect cells differ by up to 0.04 eV, and mostly by under 0.01, so a shift of under 0.1 eV means little. Searching 61 defects again, with three times the random moves, found a lower state at 7 of their 183 stable charges (4%).", "notes": ["In our test on one pair of gas molecules, the frozen core of this PAW file for Ta made the Ta 4f shift 16% larger than all-electron ΔSCF's in PySCF."], "lines": [{"line": "Ta 4f", "atom": "Ta1", "which": "the defect's own Ta", "neighbours_in_r²SCAN": "6 O at 1.96 to 2.20 Å and 1 C at 2.04 Å", "Bader_charge_in_r²SCAN_e": 2.7, "against": "the line of Ta_Hf(+1) in the same crystal", "shift_eV": {"r²SCAN": -0.65, "HSE06": -0.74, "PBEsol": -0.57}, "agreement_between_methods": "The three methods agree on the sign. They span 0.17 eV, or 26% of their mean size.", "parts_in_r²SCAN_eV": {"initial_state": -0.61, "screening": -0.04}, "alignment_and_images_included_in_r²SCAN_eV": 0.27, "reference_sites_in_r²SCAN": [{"neighbours": "7 O at 1.93 to 2.21 Å", "Bader_charge_e": 2.94}]}, {"line": "C 1s", "atom": "C2", "which": "the defect's own C", "neighbours_in_r²SCAN": "2 O at 1.49 to 1.51 Å, 1 Ta at 2.04 Å and 1 Hf at 2.29 Å", "Bader_charge_in_r²SCAN_e": 0.04, "against": "the line of C_O(-2) in the same crystal", "shift_eV": {"r²SCAN": 5.97, "HSE06": 6.12, "PBEsol": 5.58}, "agreement_between_methods": "The three methods agree on the sign. They span 0.54 eV, or 9% of their mean size.", "parts_in_r²SCAN_eV": {"initial_state": 5.28, "screening": 0.69}, "alignment_and_images_included_in_r²SCAN_eV": 0.63, "reference_sites_in_r²SCAN": [{"neighbours": "2 Hf at 2.09 to 2.15 Å, 2 Zr at 2.10 to 2.13 Å and 3 O at 2.63 to 2.64 Å", "Bader_charge_e": -1.77}]}, {"line": "O 1s", "atom": "O4", "which": "the O whose bonds the defect changes most, or one of several such, which is on or near a site of its own, 1.5 Å from the nearest part of the defect", "neighbours_in_r²SCAN": "1 C at 1.51 Å, 1 Ta at 2.05 Å, 1 Zr at 2.35 Å and 1 Hf at 2.65 Å", "Bader_charge_in_r²SCAN_e": -1.16, "against": "the line of O on the same kind of site in the perfect crystal", "shift_eV": {"r²SCAN": 2.21, "HSE06": 2.28, "PBEsol": 2.17}, "shift_from_the_mean_line_of_all_its_sites_eV": {"r²SCAN": 1.99, "HSE06": 2.03, "PBEsol": 1.94}, "agreement_between_methods": "The three methods agree on the sign. They span 0.11 eV, or 5% of their mean size.", "parts_in_r²SCAN_eV": {"initial_state": 2.33, "screening": -0.12}, "alignment_and_images_included_in_r²SCAN_eV": 0.36, "reference_sites_in_r²SCAN": [{"share": 0.25, "neighbours": "2 Hf at 2.12 to 2.24 Å and 2 Zr at 2.15 to 2.26 Å", "Bader_charge_e": -1.34, "shift_from_the_mean_eV": 0.21}, {"share": 0.25, "neighbours": "2 Hf at 2.13 to 2.25 Å and 2 Zr at 2.13 to 2.26 Å", "Bader_charge_e": -1.34, "shift_from_the_mean_eV": 0.23}, {"is_this_atom's": true, "share": 0.25, "neighbours": "2 Hf at 2.04 to 2.13 Å and 1 Zr at 2.17 Å", "Bader_charge_e": -1.32, "shift_from_the_mean_eV": -0.22}, {"share": 0.25, "neighbours": "2 Zr at 2.04 to 2.16 Å and 1 Hf at 2.13 Å", "Bader_charge_e": -1.32, "shift_from_the_mean_eV": -0.22}]}], "structure_in_r²SCAN": {"shape": "One Ta lies 0.40 Å from a 7-fold site of Hf, with 6 O at 1.96 to 2.20 Å and 1 C at 2.04 Å. One C lies between the sites, with 2 O at 1.49 to 1.51 Å, 1 Ta at 2.04 Å and 1 Hf at 2.29 Å. A 3-fold site of O is empty, 2.40 Å from the Ta and 1.19 Å from the C. Those two atoms are 2.04 Å apart. The empty site of O is of kind 3 of 4, which has 2 Hf at 2.04 to 2.13 Å and 1 Zr at 2.17 Å in the perfect crystal.", "largest_force_eV_per_Å": 0.03, "triplet_above_the_closed_shell_at_this_structure_and_k_point_eV": 2.82, "nearest_and_most_shifted_atoms": {"columns": "atom, x, y and z (Å from the defect's middle), Bader charge (e), and initial-state shift (eV; C 1s, Hf 4f, O 1s, Ta 4f and Zr 3d) from its own site in the perfect crystal, or for one of the defect's own atoms from its reference", "rows": ["Ta1 -0.943 1.058 0.197 +2.70 -0.61", "C2 0.073 -0.702 0.304 +0.04 +5.28", "O3 -0.332 -0.418 1.711 -1.21 +2.08", "O4 -1.278 -0.889 -0.354 -1.16 +2.33", "O5 0.210 1.975 -1.092 -1.31 +1.18", "O6 -2.243 1.685 1.534 -1.30 +0.88", "O7 -2.449 1.639 -1.027 -1.31 +0.88", "O8 0.360 2.049 1.430 -1.32 +0.94", "Hf9 1.816 -2.187 0.267 +2.59 +0.10", "Zr10 1.517 0.738 -2.475 +2.65 +0.56", "O11 3.323 -0.968 -0.537 -1.33 +0.58", "O12 0.233 -3.025 -1.058 -1.33 +0.47", "O13 0.385 -3.100 1.531 -1.32 +0.33", "O14 -0.288 -0.300 -3.001 -1.32 +0.43", "O15 2.270 -1.044 2.017 -1.30 +0.41", "O16 2.782 1.630 -1.060 -1.34 +0.48", "Zr17 -1.226 -2.117 2.782 +2.69 +0.63", "Zr18 1.485 0.671 2.751 +2.69 +0.63"]}, "references": {"C_O(-2)": "One C lies on a 4-fold site of O, with 2 Hf at 2.09 to 2.15 Å, 2 Zr at 2.10 to 2.13 Å and 3 O at 2.63 to 2.64 Å. The site of O that holds C is of kind 1 of 4, which has 2 Hf at 2.12 to 2.24 Å and 2 Zr at 2.15 to 2.26 Å in the perfect crystal.", "Ta_Hf(+1)": "One Ta lies on a 7-fold site of Hf, with 7 O at 1.93 to 2.21 Å."}, "primitive_cell_Å": ["0.0000 5.0511 0.0000", "-0.0077 0.0000 5.0781", "5.2654 0.0000 -0.0080"], "supercell_matrix": [[-2, 1, -1], [1, -2, -1], [-1, -2, 1]], "nearest_image_Å": 12.5}, "run_times": ["r²SCAN relaxation in VASP, with core levels and a triplet's single point, 3 runs (144 atoms): 993 to 1,647 s each on 16 vCPUs (AMD EPYC, Intel Xeon).", "r²SCAN relaxation of the perfect cell in VASP, with core levels (144 atoms): 748 s on 16 vCPUs (AMD EPYC).", "r²SCAN single point in VASP, and its Bader charges in critic2, 4 runs (144 atoms): 243 to 354 s each on 16 vCPUs (AMD EPYC).", "r²SCAN single points without a core hole and with each, in VASP, from a semilocal warm-up, 4 runs (144 atoms): 476 to 1,152 s each on 16 vCPUs (AMD EPYC).", "HSE06 single point without a core hole, in VASP, from a semilocal warm-up, 4 runs (144 atoms): 1,276 to 1,439 s each on 16 vCPUs (AMD EPYC, Intel Xeon).", "HSE06 single point with a core hole, in VASP, from a semilocal warm-up, 9 runs (144 atoms): 953 to 1,833 s each on 16 vCPUs (AMD EPYC, Intel Xeon).", "PBEsol single points without a core hole and with each, in VASP, from a semilocal warm-up, 4 runs (144 atoms): 320 to 485 s each on 16 vCPUs (AMD EPYC, Intel Xeon).", "PBEsol single point without a core hole, in VASP, from a semilocal warm-up (144 atoms): 122 s on 16 vCPUs (AMD EPYC)."]}